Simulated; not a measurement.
{"series": "Core levels of the products of the adsorption of compounds of Al on bare AlN(10-10)", "what_changes": "the ligands", "about": "These values are gathered from the members' own records, and the series may have further members that aren't given here. A pair of members is compared in the methods that have both. The methods disagree on it if two put it in opposite orders, each by more than any stated margin, and it's otherwise too close to tell if one is within that margin. Signs are counted likewise. A percentage is null where the mean size is within the margin. Agreement between methods doesn't show that they're right.", "quantities": [{"quantity": "Al 2p3/2 binding energy from the clean face's vacuum level, in eV", "methods_and_checks": ["Plane-wave PAW DFT in VASP 6.6.1, as the difference of total energies with and without a core hole, corrected on a surface for the hole's periodic images. Each functional takes the same structure, which r²SCAN+rVV10 in our DFT code relaxed, mostly from a learned potential's proposal. Each element's binding energies are tied to one measured line, so the functionals' agreement on their size shows little, and it's their changes between members that test them. The runs have a frozen core, and on our test molecules r²SCAN's 2p shifts of Al, Si, P and S were on average 6 to 7% larger than all-electron PySCF's, by up to 0.6 eV, and some metals' were off by as large a share or more. A small shift whose initial- and final-state parts nearly cancel can be off by a larger one. A member with unlike atoms of an element gives the sort that its note names. Unless the quantity names an element, that atom can be of another element from one member to the next, as the one that binds comes first. Outside metals each face has its own zero, its vacuum level, so a change of binding energy between faces includes that of their potentials, and spectra wouldn't show it as it stands. Members can differ in their site and coverage, and their own records have the known errors."], "members": [{"member": "AlCl3", "note": "2p3/2 of Al in AlCl2, bonded to 2 Cl, and to 2 N and Al of the surface; its sort is unchecked against measurements", "r²SCAN": 79.89, "HSE06": 79.8, "PBEsol": 79.68}, {"member": "AlMe2Cl", "note": "2p3/2 of Al in CH3AlCl, bonded to C and Cl, and to 2 N and Al of the surface; its sort is unchecked against measurements", "r²SCAN": 78.87, "HSE06": 78.8, "PBEsol": 78.75}, {"member": "AlMe3", "note": "2p3/2 of Al in C2H6Al, bonded to 2 C, and to 2 N of the surface; its sort is unchecked against measurements", "r²SCAN": 78.57, "HSE06": 78.49, "PBEsol": 78.46}, {"member": "AlMe2(OiPr)", "note": "2p3/2 of Al in C4H10AlO, bonded to O and C, and to 2 N of the surface; its sort is unchecked against measurements", "r²SCAN": 78.94, "HSE06": 78.88, "PBEsol": 78.83}, {"member": "AlEt3", "note": "2p3/2 of Al in C4H10Al, bonded to 2 C, and to 2 N of the surface; its sort is unchecked against measurements", "r²SCAN": 78.47, "HSE06": 78.38, "PBEsol": 78.36}], "agreement": {"margin": 0.1, "all methods": {"on_each_member's_sign": {"agree": 5, "disagree": 0}, "on_each_pair's_order": {"agree": 8, "disagree": 0, "too_close_to_tell": 2}}, "HSE06 against r²SCAN": {"on_each_member's_sign": {"agree": 5, "disagree": 0}, "on_each_pair's_order": {"agree": 8, "disagree": 0, "too_close_to_tell": 2}, "mean_difference": -0.078, "mean_absolute_difference_as_percent_of_the_mean_size": 0.1, "mean_absolute_difference_in_changes_between_members_as_percent_of_their_mean_size": 2.5}, "PBEsol against r²SCAN": {"on_each_member's_sign": {"agree": 5, "disagree": 0}, "on_each_pair's_order": {"agree": 8, "disagree": 0, "too_close_to_tell": 2}, "mean_difference": -0.132, "mean_absolute_difference_as_percent_of_the_mean_size": 0.2, "mean_absolute_difference_in_changes_between_members_as_percent_of_their_mean_size": 6.5}}}, {"quantity": "shift of the named atom's line from the free molecule's, in eV", "methods_and_checks": ["Plane-wave PAW DFT in VASP 6.6.1, as the difference of total energies with and without a core hole, corrected on a surface for the hole's periodic images. Each functional takes the same structure, which r²SCAN+rVV10 in our DFT code relaxed, mostly from a learned potential's proposal. Each element's binding energies are tied to one measured line, so the functionals' agreement on their size shows little, and it's their changes between members that test them. The runs have a frozen core, and on our test molecules r²SCAN's 2p shifts of Al, Si, P and S were on average 6 to 7% larger than all-electron PySCF's, by up to 0.6 eV, and some metals' were off by as large a share or more. A small shift whose initial- and final-state parts nearly cancel can be off by a larger one. A member with unlike atoms of an element gives the sort that its note names. Unless the quantity names an element, that atom can be of another element from one member to the next, as the one that binds comes first. Outside metals each face has its own zero, its vacuum level, so a change of binding energy between faces includes that of their potentials, and spectra wouldn't show it as it stands. Members can differ in their site and coverage, and their own records have the known errors."], "members": [{"member": "AlCl3", "note": "2p3/2 of Al in AlCl2, bonded to 2 Cl, and to 2 N and Al of the surface; counted from free AlCl3's Al bonded to 3 Cl; its sort is unchecked against measurements", "r²SCAN": -2.75, "HSE06": -2.84, "PBEsol": -2.73}, {"member": "AlMe2Cl", "note": "2p3/2 of Al in CH3AlCl, bonded to C and Cl, and to 2 N and Al of the surface; counted from free AlMe2Cl's Al bonded to 2 C and Cl; its sort is unchecked against measurements", "r²SCAN": -1.59, "HSE06": -1.64, "PBEsol": -1.61}, {"member": "AlMe3", "note": "2p3/2 of Al in C2H6Al, bonded to 2 C, and to 2 N of the surface; counted from free AlMe3's Al bonded to 3 C; its sort is unchecked against measurements", "r²SCAN": -0.77, "HSE06": -0.81, "PBEsol": -0.85}, {"member": "AlMe2(OiPr)", "note": "2p3/2 of Al in C4H10AlO, bonded to O and C, and to 2 N of the surface; counted from free AlMe2(OiPr)'s Al bonded to O and 2 C; its sort is unchecked against measurements", "r²SCAN": -0.5, "HSE06": -0.55, "PBEsol": -0.54}, {"member": "AlEt3", "note": "2p3/2 of Al in C4H10Al, bonded to 2 C, and to 2 N of the surface; counted from free AlEt3's Al bonded to 3 C; its sort is unchecked against measurements", "r²SCAN": -0.44, "HSE06": -0.5, "PBEsol": -0.52}], "agreement": {"margin": 0.1, "all methods": {"on_each_member's_sign": {"agree": 5, "disagree": 0}, "on_each_pair's_order": {"agree": 9, "disagree": 0, "too_close_to_tell": 1}}, "HSE06 against r²SCAN": {"on_each_member's_sign": {"agree": 5, "disagree": 0}, "on_each_pair's_order": {"agree": 9, "disagree": 0, "too_close_to_tell": 1}, "mean_difference": -0.058, "mean_absolute_difference_as_percent_of_the_mean_size": 4.8, "mean_absolute_difference_in_changes_between_members_as_percent_of_their_mean_size": 1.9}, "PBEsol against r²SCAN": {"on_each_member's_sign": {"agree": 5, "disagree": 0}, "on_each_pair's_order": {"agree": 9, "disagree": 0, "too_close_to_tell": 1}, "mean_difference": -0.04, "mean_absolute_difference_as_percent_of_the_mean_size": 4.0, "mean_absolute_difference_in_changes_between_members_as_percent_of_their_mean_size": 4.6}}}, {"quantity": "Cl 2p3/2 binding energy from the clean face's vacuum level, in eV", "methods_and_checks": ["Plane-wave PAW DFT in VASP 6.6.1, as the difference of total energies with and without a core hole, corrected on a surface for the hole's periodic images. Each functional takes the same structure, which r²SCAN+rVV10 in our DFT code relaxed, mostly from a learned potential's proposal. Each element's binding energies are tied to one measured line, so the functionals' agreement on their size shows little, and it's their changes between members that test them. The runs have a frozen core, and on our test molecules r²SCAN's 2p shifts of Al, Si, P and S were on average 6 to 7% larger than all-electron PySCF's, by up to 0.6 eV, and some metals' were off by as large a share or more. A small shift whose initial- and final-state parts nearly cancel can be off by a larger one. A member with unlike atoms of an element gives the sort that its note names. Unless the quantity names an element, that atom can be of another element from one member to the next, as the one that binds comes first. Outside metals each face has its own zero, its vacuum level, so a change of binding energy between faces includes that of their potentials, and spectra wouldn't show it as it stands. Members can differ in their site and coverage, and their own records have the known errors."], "members": [{"member": "AlCl3", "note": "2p3/2 of Cl, bonded to 2 Al of the surface; its sort is unchecked against measurements", "r²SCAN": 203.72, "HSE06": 203.64, "PBEsol": 203.76}, {"member": "AlMe2Cl", "note": "2p3/2 of Cl in CH3AlCl, bonded to Al, and to Al of the surface; its sort is unchecked against measurements", "r²SCAN": 204.74, "HSE06": 204.67, "PBEsol": 204.72}], "agreement": {"margin": 0.1, "all methods": {"on_each_member's_sign": {"agree": 2, "disagree": 0}, "on_each_pair's_order": {"agree": 1, "disagree": 0}}, "HSE06 against r²SCAN": {"on_each_member's_sign": {"agree": 2, "disagree": 0}, "on_each_pair's_order": {"agree": 1, "disagree": 0}, "mean_difference": -0.075, "mean_absolute_difference_as_percent_of_the_mean_size": 0.0, "mean_absolute_difference_in_changes_between_members_as_percent_of_their_mean_size": 1.0}, "PBEsol against r²SCAN": {"on_each_member's_sign": {"agree": 2, "disagree": 0}, "on_each_pair's_order": {"agree": 1, "disagree": 0}, "mean_difference": 0.01, "mean_absolute_difference_as_percent_of_the_mean_size": 0.0, "mean_absolute_difference_in_changes_between_members_as_percent_of_their_mean_size": 5.9}}}, {"quantity": "shift from the substrate's own line, of a surface atom that the species has changed, in eV", "methods_and_checks": ["Plane-wave PAW DFT in VASP 6.6.1, as the difference of total energies with and without a core hole, corrected on a surface for the hole's periodic images. Each functional takes the same structure, which r²SCAN+rVV10 in our DFT code relaxed, mostly from a learned potential's proposal. Each element's binding energies are tied to one measured line, so the functionals' agreement on their size shows little, and it's their changes between members that test them. The runs have a frozen core, and on our test molecules r²SCAN's 2p shifts of Al, Si, P and S were on average 6 to 7% larger than all-electron PySCF's, by up to 0.6 eV, and some metals' were off by as large a share or more. A small shift whose initial- and final-state parts nearly cancel can be off by a larger one. A member with unlike atoms of an element gives the sort that its note names. Unless the quantity names an element, that atom can be of another element from one member to the next, as the one that binds comes first. Outside metals each face has its own zero, its vacuum level, so a change of binding energy between faces includes that of their potentials, and spectra wouldn't show it as it stands. Members can differ in their site and coverage, and their own records have the known errors."], "members": [{"member": "AlCl3", "note": "2p3/2 of surface Al bonded to 3 N, and to Cl of the species; the mean of 1 at 0.74 and 2 at 1.25 in r²SCAN; its sort is unchecked against measurements", "r²SCAN": 1.08, "HSE06": 1.12, "PBEsol": 1.0}, {"member": "AlMe2Cl", "note": "2p3/2 of surface Al bonded to 3 N, and to C of the species; its sort is unchecked against measurements", "r²SCAN": 0.06, "HSE06": 0.08, "PBEsol": 0.06}, {"member": "AlMe3", "note": "2p3/2 of surface Al bonded to 3 N, and to C of the species; the mean of 1 at -0.08 and 1 at 0.78 in r²SCAN; its sort is unchecked against measurements", "r²SCAN": 0.35, "HSE06": 0.37, "PBEsol": 0.33}, {"member": "AlMe2(OiPr)", "note": "2p3/2 of surface Al bonded to 3 N, and to O of the species; its sort is unchecked against measurements", "r²SCAN": 0.43, "HSE06": 0.45, "PBEsol": 0.42}, {"member": "AlEt3", "note": "2p3/2 of surface Al bonded to 3 N, and to C of the species; the mean of 1 at -0.03 and 1 at 0.89 in r²SCAN; its sort is unchecked against measurements", "r²SCAN": 0.43, "HSE06": 0.45, "PBEsol": 0.4}], "agreement": {"margin": 0.1, "all methods": {"on_each_member's_sign": {"agree": 4, "disagree": 0, "too_close_to_tell": 1}, "on_each_pair's_order": {"agree": 7, "disagree": 0, "too_close_to_tell": 3}}, "HSE06 against r²SCAN": {"on_each_member's_sign": {"agree": 4, "disagree": 0, "too_close_to_tell": 1}, "on_each_pair's_order": {"agree": 7, "disagree": 0, "too_close_to_tell": 3}, "mean_difference": 0.024, "mean_absolute_difference_as_percent_of_the_mean_size": 5.1, "mean_absolute_difference_in_changes_between_members_as_percent_of_their_mean_size": 1.9}, "PBEsol against r²SCAN": {"on_each_member's_sign": {"agree": 4, "disagree": 0, "too_close_to_tell": 1}, "on_each_pair's_order": {"agree": 7, "disagree": 0, "too_close_to_tell": 3}, "mean_difference": -0.028, "mean_absolute_difference_as_percent_of_the_mean_size": 6.0, "mean_absolute_difference_in_changes_between_members_as_percent_of_their_mean_size": 8.5}}}, {"quantity": "C 1s binding energy from the clean face's vacuum level, in eV", "methods_and_checks": ["Plane-wave PAW DFT in VASP 6.6.1, as the difference of total energies with and without a core hole, corrected on a surface for the hole's periodic images. Each functional takes the same structure, which r²SCAN+rVV10 in our DFT code relaxed, mostly from a learned potential's proposal. Each element's binding energies are tied to one measured line, so the functionals' agreement on their size shows little, and it's their changes between members that test them. The runs have a frozen core, and on our test molecules r²SCAN's 2p shifts of Al, Si, P and S were on average 6 to 7% larger than all-electron PySCF's, by up to 0.6 eV, and some metals' were off by as large a share or more. A small shift whose initial- and final-state parts nearly cancel can be off by a larger one. A member with unlike atoms of an element gives the sort that its note names. Unless the quantity names an element, that atom can be of another element from one member to the next, as the one that binds comes first. Outside metals each face has its own zero, its vacuum level, so a change of binding energy between faces includes that of their potentials, and spectra wouldn't show it as it stands. Members can differ in their site and coverage, and their own records have the known errors."], "members": [{"member": "AlMe2Cl", "note": "1s of C in CH3, bonded to 3 H, and to Al of the surface; its sort is unchecked against measurements", "r²SCAN": 287.48, "HSE06": 287.48, "PBEsol": 287.63}, {"member": "AlMe3", "note": "1s of C in CH3, bonded to 3 H, and to Al of the surface; its sort is unchecked against measurements", "r²SCAN": 287.76, "HSE06": 287.76, "PBEsol": 287.89}, {"member": "AlMe2(OiPr)", "note": "1s of C in CH3, bonded to 3 H, and to Al of the surface; its sort is unchecked against measurements", "r²SCAN": 287.69, "HSE06": 287.69, "PBEsol": 287.83}, {"member": "AlEt3", "note": "1s of C in C2H5, bonded to 2 H and C, and to Al of the surface; its sort is unchecked against measurements", "r²SCAN": 288.24, "HSE06": 288.24, "PBEsol": 288.39}], "agreement": {"margin": 0.1, "all methods": {"on_each_member's_sign": {"agree": 4, "disagree": 0}, "on_each_pair's_order": {"agree": 5, "disagree": 0, "too_close_to_tell": 1}}, "HSE06 against r²SCAN": {"on_each_member's_sign": {"agree": 4, "disagree": 0}, "on_each_pair's_order": {"agree": 5, "disagree": 0, "too_close_to_tell": 1}, "mean_difference": 0.0, "mean_absolute_difference_as_percent_of_the_mean_size": 0.0, "mean_absolute_difference_in_changes_between_members_as_percent_of_their_mean_size": 0.0}, "PBEsol against r²SCAN": {"on_each_member's_sign": {"agree": 4, "disagree": 0}, "on_each_pair's_order": {"agree": 5, "disagree": 0, "too_close_to_tell": 1}, "mean_difference": 0.142, "mean_absolute_difference_as_percent_of_the_mean_size": 0.0, "mean_absolute_difference_in_changes_between_members_as_percent_of_their_mean_size": 3.0}}}]}